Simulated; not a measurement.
{"formula": "TlMnZrF7", "space_group": "Cmcm", "property": "altermagnetism and spin splitting", "method": {"name": "r²SCAN+U (U = 1.7 eV on Mn)", "program": "dft", "known_error": "Its classing of a given order agreed with a second analysis for all 137 antiferromagnets in our tests, so it is as sure as the calculated order and structure."}, "notes": ["These values belong to the calculated collinear order, which may well not be the real one, and another order would have others.", "In the calculated order, spins are opposed in half of the Mn–Mn pairs at 5.48 Å and in half at 5.90 Å. The real crystal's pattern can be another.", "The values leave out spin–orbit coupling.", "The remaining notes are on the crystal's structure and ground state.", "A measured crystal that otherwise matches it is reported with a distortion to a lower symmetry, which the calculated one lacks.", "In our tests on five chlorides and bromides, the gap in r²SCAN with a U was up to 1.5 eV too narrow. We have tested no fluoride, whose gap may be several eV too narrow.", "With spin–orbit coupling a gap in r²SCAN+U is usually too narrow, so it needn't be nearer the real one than the gap without.", "r²SCAN+U can choose the wrong magnetic order, or give one to a crystal that really has none."], "caution": "The crystal's structure or ground state is in some doubt; see the notes after the results.", "values": {"is_altermagnet": false, "largest_spin_moment_within_a_sphere_μB": 4.3}, "structure": {"cell": {"a": 6.679, "b": 10.962, "c": 8.299}, "sites": [["Tl", "4a", 0, 0, 0], ["Mn", "4c", 0, 0.3084, 0.25], ["Zr", "4c", 0, 0.6908, 0.25], ["F", "4c", 0, 0.5046, 0.25], ["F", "8f", 0, 0.2999, 0.506], ["F", "8g", 0.1828, 0.848, 0.25], ["F", "8g", 0.198, 0.1416, 0.25]], "relaxed_in": "r²SCAN+U (U = 1.7 eV on Mn)", "starting_structure": "a measured one from the Crystallography Open Database"}, "ground_state": {"method": "r²SCAN+U", "program": "dft", "energy_above_hull_meV_per_atom": 0, "magnetic_order": "antiferromagnetic", "kind_of_order_is_decided_in_this_method": false}, "notes_on_the_results": {"notes": ["It isn't an altermagnet, since a translation takes one spin's atoms to the other's, which makes the two spins' bands the same at every k-point. None of the orders that were searched is one.", "The remaining notes are on the crystal's structure and ground state.", "The crystal's relaxation began in space group P2_1/m with 20 atoms in the primitive cell, and ended within 0.03 Å of the higher symmetry of space group Cmcm.", "The magnetic order is undecided, since the lowest states are too close to rank with confidence.", "The gap depends on the order: in r²SCAN+U and on the same k-points, another state, with a net moment of 5.0 μB per formula unit, has a gap that is 0.20 eV narrower.", "The ground state's band edges weren't searched for again with spin–orbit coupling, so its gap with that may be too wide."]}}